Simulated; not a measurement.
{"formula": "LaPt3Al2", "space_group": "P6/mmm", "property": "surface energy and work function", "of": {"face": "(0 0 0 1)", "termination": "half a plane of LaAl2, with 3 Pt at 1.97 Å beneath it as cut"}, "method": {"name": "r²SCAN on a slab", "program": "dft"}, "notes": ["The cut leaves half of one plane on each side, and a face that ends in a whole plane can have very different values.", "The cut breaks 21.8 La–Pt (3.44 Å), 21.8 Pt–Al (2.56 Å), 10.9 La–Al (3.26 Å) and 3.6 La–La (3.95 Å) bonds per nm², for the two new faces together.", "The slab is bare and stoichiometric. A learned potential (PET-OMat) chose its cut and starting positions, from which r²SCAN relaxed it, with its middle held.", "The values leave out spin–orbit coupling."], "caution": "Some of these results are doubtful; see the notes after them.", "structure": {"cell": {"a": 5.642, "c": 3.949}, "sites": [["La", "1a", 0, 0, 0], ["Pt", "3g", 0.5, 0, 0.5], ["Al", "2c", "1/3", "2/3", 0]], "relaxed_in": "r²SCAN", "starting_structure": "a calculated one from the Materials Project", "slab": {"atoms": 48, "thickness_A": 15.8, "surface_cell": {"a": 5.64, "b": 9.77, "gamma": 90.0}}}, "values": {"surface_energy_J_per_m2": null, "work_function_eV": null}, "ground_state": {"method": "r²SCAN", "program": "dft", "energy_above_hull_meV_per_atom": 0, "magnetic_order": "none"}, "notes_on_the_results": {"notes": ["More than 3.5 Å below the face, neighbouring atoms move 0.6 Å against each other as the slab relaxes, so it may no longer be a piece of this crystal. So its figures are unreliable, and none is given as a value."], "on_the_method": {"known_error": "None applies, since it gives no value."}}, "run_times": {"this_property": ["The learned potential PET-OMat, first guess at the structure, which DFT may not use (6 atoms): 8 s on 4 vCPUs (AMD EPYC).", "The learned potential PET-OMat, screening and relaxations of candidate slabs, 4 runs (at most 112 atoms): from 38 s (1 face) to 2.5 min (11 faces) on 16 vCPUs, summing to 5.0 min.", "r²SCAN relaxation in a fixed cell, 5 runs (cell with vacuum): from 19 s (18 atoms, 70 k-points, 5 steps) to 1.7 min (36 atoms, 35 k-points, 7 steps) on 16 vCPUs, summing to 3.8 min.", "r²SCAN single point, 7 runs: from 20 s (12 atoms, 980 k-points) to 71 s (30 atoms, 64 k-points, cell with vacuum) on 16 vCPUs, summing to 5.0 min.", "r²SCAN single point, 3 runs (6 atoms): from 19 s (1,700 k-points) to 98 s (1,856 k-points) on 4 vCPUs (Intel Xeon), summing to 3.0 min.", "r²SCAN relaxation in a fixed cell (60 atoms, 18 k-points, cell with vacuum, 5 steps): 1.8 min on 16 vCPUs (AMD EPYC).", "r²SCAN single point, 2 runs: 72 s (12 atoms, 928 k-points) and 3.0 min (60 atoms, 32 k-points, cell with vacuum) on 16 vCPUs.", "Together these used 5.5 vCPU-hours.", "These runs were for 6 cuts of its faces together."]}}